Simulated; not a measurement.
{"formula": "ThO2", "space_group": "Fm-3m", "property": "the gap in a hybrid made for molecules, with unscreened exchange at long range", "method": {"name": "a long-range corrected hybrid, starting from the crystal as relaxed in r²SCAN", "program": "dft", "settings": {"hybrid": "LC-wPBE"}, "run_in": "LC-ωPBE", "as_run": ["The DFT code calculated the crystal as relaxed in r²SCAN, with no atom moved, in LC-ωPBE, which has no exact exchange at short range and 100% at long range, on PBE."], "in_general": "CAM-B3LYP (Yanai et al., 2004) and LC-ωPBE (Vydrov and Scuseria, 2006) lack a crystal's screening. Spin–orbit coupling and zero-point motion are left out. Allowing for those, in our tests CAM-B3LYP's gaps were 1 to 3 eV too wide in semiconductors and main-group oxides, and LC-ωPBE's 4 to 5, reaching 5 and 7 with partly filled d shells. CAM-B3LYP was within about 1 eV in alkali halides and alkaline-earth fluorides. The DFT code gives the levels and the moments. Our own scripts find the band edges, taking levels between the k-mesh's points from a like hybrid of shorter range."}, "notes": ["The DFT code calculated the crystal as relaxed in r²SCAN, with no atom moved, in LC-ωPBE, which has no exact exchange at short range and 100% at long range, on PBE."], "values": {"band_gap_by_LC-ωPBE_in_eV": 11.58}, "structure": {"cell": {"a": 5.602}, "sites": [["Th", "4a", 0, 0, 0], ["O", "8c", 0.25, 0.25, 0.25]], "relaxed_in": "r²SCAN", "starting_structure": "a measured one from the Crystallography Open Database"}, "notes_on_the_results": {"notes": ["Band gap (LC-ωPBE): 11.58 eV, indirect, from a point near k = (0.52, 0.52, 0) to a point near k = (0.66, 0.66, 0). At their nearest, the two edges' k-points lie 0.22 Å⁻¹ apart. The least direct gap is 11.66 eV, at a point near k = (0.6, 0.6, 0). r²SCAN's own gap is 4.91 eV, and its least direct gap is 4.99 eV. Here k is in the reciprocal axes of the conventional cell."]}, "run_times": {"this_calculation": ["LC-ωPBE single point (3 atoms, 5×5×5 k-mesh): 5 s on 16 vCPUs (AMD EPYC).", "The DFT code, double-range-separated hybrid single point with band energies (3 atoms, 5×5×5 k-mesh, bands at 5 k-points): 26 s on 16 vCPUs (AMD EPYC).", "Together these used 8.3 vCPU-minutes."]}}